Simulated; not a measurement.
{"material": "amorphous Ta₀.₉Al₀.₁O₂.₄ on GaAs", "family": "amorphous insulators on silicon, germanium and other cubic channels", "design": {"channel": "GaAs", "host": "Ta", "guest": "Al", "share": 0.1, "nitrogen": 0}, "what": "one periodic stack of amorphous Ta₀.₉Al₀.₁O₂.₄ and GaAs(001), with two interfaces", "formula": "Al4Ga48Ta34As40O103", "method": "A stack is periodic, with two abrupt interfaces on GaAs(001), and has no native oxide, interlayer, hydrogen or fixed charge. Both of the channel's faces end in Ga. The insulator has just enough extra anions to take the electrons of the faces' cut bonds. The insulator was melted and quenched between the faces by the learned potential PET-MAD, with every mass set to 25 u, under restraints that keep the channel whole, its back bonds free of anions, the anions apart and the film unpolarised. Then r²SCAN relaxed it for up to about eight steps at one k-point, with the channel's inner planes held, and lined up the two sides by the potentials at their atoms. The insulator's edges are medians over 6 cells of the glass alone, which PET-MAD quenched and r²SCAN relaxed. They are from PBE0 with 1/ε∞ of exact exchange, in one snapshot of PET-MAD's zero-point and 300 K vibrations. The channel's edges are HSE06's at r²SCAN's lattice, with the valence edge raised as spin–orbit coupling raises r²SCAN's. The code is our DFT code, but for the channel's lattice and spin–orbit shift and the glass's ε∞, which are VASP's.", "check_against_measurements": {"summary": "This method failed its check, against internal photoemission from one group on 12 channels and photoemission from seven groups on silicon. Between channels, a change in the insulator's conduction edge over the channel's valence edge was 0.68 eV off (root mean square), where 0.5 was allowed and predicting no change gives 0.70. A change of insulator was 0.69 eV off for electrons, against 0.64, and 0.87 for holes, against 0.92. Without silica, both were about twice as far off as predicting no change. Against internal photoemission, the conduction edges of insulators other than silica lay 0.5 eV too low on silicon, on average, and 0.5 eV too high on germanium. Barriers for holes were 0.7 eV too high on average, and Al₂O₃'s and HfO₂'s on silicon 0.9 to 2.3 eV too high. Nine of the alloy channels weren't compared, SiGe among them. The channel's gap, which the barrier for electrons subtracts, is unchecked, as are the density, the permittivity and the bonds.", "properties": {}}, "caveats": ["The potential feels no long-range field, and it sets where the ions near the interface end up, and so the interface's dipole. Melting eight pairs again in r²SCAN moved their mean barriers by up to 0.7 eV, and the standard errors leave that out.", "A stack has a gap if r²SCAN gives it over 0.3 eV at its one k-point. The others are averaged in, and the mean is unsound if they are the majority.", "By our own rule, a cell is partly crystallised if its cations' strongest Bragg peak is over half a perfect crystal's. Glassy ones have 0.15 to 0.4 of it, and some lie between.", "The hybrid's gaps of these glasses can miss those of real films by about 2 eV either way. Silica's is 9.9 eV against a measured 8.9 (Afanas'ev and Stesmans, 2000)."], "this_stack": {"electron_barrier_ev": 1.272, "hole_barrier_ev": 3.243, "r2scan_gap_at_one_k_point_ev": 1.89}, "mean_of_all_stacks": {"electron_barrier_ev": 1.259, "hole_barrier_ev": 3.256, "percent_with_a_gap": 100.0}, "partly_crystallised": false, "strongest_bragg_peak_of_the_cations": 0.266, "mean_atom_of_the_channel_faces": {"bonds_to_insulator_anions": 2.0, "bonds_to_insulator_cations": 0.125, "bonds_along_the_face": 0.0, "share_with_under_four_bonds": 0.0}, "largest_force_left_ev_angstrom": 0.092, "quench_ps": 13.8, "structure_from_learned_potential": {"lattice_angstrom": [[11.336, 0.0, 0.0], [0.0, 11.336, 0.0], [0.0, 0.0, 33.755]], "sites_fractional": [["Ga", 0.9899, 0.9874, 0.4041], ["Ga", 0.2746, 0.2831, 0.4272], ["Ga", 0.0065, 0.5196, 0.417], ["Ga", 0.2431, 0.7326, 0.4177], ["Ga", 0.5154, 0.0188, 0.42], ["Ga", 0.7289, 0.2355, 0.4208], ["Ga", 0.4889, 0.4764, 0.4185], ["Ga", 0.7724, 0.7835, 0.4184], ["As", 0.1237, 0.3721, 0.3815], ["As", 0.3722, 0.1341, 0.3821], ["As", 0.1372, 0.8696, 0.3735], ["As", 0.3851, 0.6257, 0.3782], ["As", 0.6232, 0.3679, 0.3767], ["As", 0.8675, 0.1326, 0.3745], ["As", 0.6259, 0.8822, 0.3775], ["As", 0.8666, 0.6288, 0.3776], ["Ga", 0.002, 0.2534, 0.3361], ["Ga", 0.2563, 0.0064, 0.3362], ["Ga", 0.9998, 0.7473, 0.335], ["Ga", 0.2494, 0.4999, 0.3378], ["Ga", 0.4967, 0.2467, 0.3357], ["Ga", 0.7495, 0.0017, 0.3342], ["Ga", 0.5031, 0.7532, 0.3361], ["Ga", 0.7477, 0.4984, 0.336], ["As", 0.125, 0.125, 0.2939], ["As", 0.375, 0.375, 0.2939], ["As", 0.125, 0.625, 0.2939], ["As", 0.375, 0.875, 0.2939], ["As", 0.625, 0.125, 0.2939], ["As", 0.875, 0.375, 0.2939], ["As", 0.625, 0.625, 0.2939], ["As", 0.875, 0.875, 0.2939], ["Ga", 0.0, 0.0, 0.2519], ["Ga", 0.25, 0.25, 0.2519], ["Ga", 0.0, 0.5, 0.2519], ["Ga", 0.25, 0.75, 0.2519], ["Ga", 0.5, 0.0, 0.2519], ["Ga", 0.75, 0.25, 0.2519], ["Ga", 0.5, 0.5, 0.2519], ["Ga", 0.75, 0.75, 0.2519], ["As", 0.125, 0.375, 0.2099], ["As", 0.375, 0.125, 0.2099], ["As", 0.125, 0.875, 0.2099], ["As", 0.375, 0.625, 0.2099], ["As", 0.625, 0.375, 0.2099], ["As", 0.875, 0.125, 0.2099], ["As", 0.625, 0.875, 0.2099], ["As", 0.875, 0.625, 0.2099], ["Ga", 0.0, 0.25, 0.1679], ["Ga", 0.25, 0.0, 0.1679], ["Ga", 0.0, 0.75, 0.1679], ["Ga", 0.25, 0.5, 0.1679], ["Ga", 0.5, 0.25, 0.1679], ["Ga", 0.75, 0.0, 0.1679], ["Ga", 0.5, 0.75, 0.1679], ["Ga", 0.75, 0.5, 0.1679], ["As", 0.125, 0.125, 0.1259], ["As", 0.375, 0.375, 0.1259], ["As", 0.125, 0.625, 0.1259], ["As", 0.375, 0.875, 0.1259], ["As", 0.625, 0.125, 0.1259], ["As", 0.875, 0.375, 0.1259], ["As", 0.625, 0.625, 0.1259], ["As", 0.875, 0.875, 0.1259], ["Ga", 0.0007, 0.0071, 0.0844], ["Ga", 0.2462, 0.254, 0.0823], ["Ga", 0.9959, 0.5103, 0.0828], ["Ga", 0.2475, 0.7481, 0.0841], ["Ga", 0.5009, 0.0007, 0.0873], ["Ga", 0.7496, 0.2554, 0.0833], ["Ga", 0.5002, 0.5001, 0.0838], ["Ga", 0.7477, 0.7507, 0.0834], ["As", 0.1188, 0.3903, 0.0401], ["As", 0.3844, 0.1238, 0.0455], ["As", 0.1246, 0.8806, 0.0433], ["As", 0.3795, 0.629, 0.0428], ["As", 0.6267, 0.3824, 0.0405], ["As", 0.8825, 0.1382, 0.0422], ["As", 0.6283, 0.8864, 0.0457], ["As", 0.8734, 0.6413, 0.0362], ["Ga", 0.9713, 0.2902, 0.9982], ["Ga", 0.2887, 0.9723, 0.0068], ["Ga", 0.9596, 0.8187, 0.0002], ["Ga", 0.2382, 0.5278, 0.0007], ["Ga", 0.5358, 0.2171, 0.0044], ["Ga", 0.7447, 0.0204, 0.0041], ["Ga", 0.5018, 0.767, 0.005], ["Ga", 0.7537, 0.5039, 0.9965], ["Ta", 0.6157, 0.9865, 0.5636], ["O", 0.1365, 0.395, 0.6444], ["O", 0.8257, 0.0174, 0.8848], ["O", 0.1208, 0.6333, 0.4318], ["O", 0.3983, 0.8076, 0.6467], ["O", 0.2988, 0.6736, 0.9042], ["O", 0.8279, 0.216, 0.8229], ["O", 0.5382, 0.8054, 0.9192], ["Ta", 0.3213, 0.5869, 0.7551], ["O", 0.0715, 0.2427, 0.8505], ["Ta", 0.0413, 0.6413, 0.704], ["O", 0.8455, 0.37, 0.9745], ["O", 0.0365, 0.46, 0.8165], ["O", 0.6414, 0.1189, 0.9818], ["O", 0.7638, 0.9259, 0.5713], ["Ta", 0.1526, 0.1505, 0.9306], ["O", 0.4949, 0.6006, 0.7582], ["O", 0.6525, 0.6237, 0.8672], ["O", 0.0079, 0.6114, 0.5443], ["O", 0.3366, 0.5044, 0.705], ["O", 0.4253, 0.3724, 0.884], ["O", 0.9567, 0.7769, 0.7008], ["O", 0.4733, 0.69, 0.5041], ["Ta", 0.9758, 0.3767, 0.637], ["O", 0.6172, 0.677, 0.9808], ["Ta", 0.4547, 0.1926, 0.808], ["O", 0.0145, 0.8908, 0.5988], ["O", 0.9366, 0.022, 0.7217], ["O", 0.2192, 0.9334, 0.8059], ["O", 0.2083, 0.0736, 0.5946], ["Ta", 0.8848, 0.8904, 0.9133], ["O", 0.3302, 0.2778, 0.6412], ["Ta", 0.288, 0.3782, 0.5157], ["O", 0.2074, 0.0608, 0.971], ["O", 0.5214, 0.8879, 0.5338], ["O", 0.3904, 0.8684, 0.9773], ["O", 0.2106, 0.5307, 0.5096], ["O", 0.7786, 0.2595, 0.4703], ["O", 0.0178, 0.8212, 0.9484], ["O", 0.9941, 0.0298, 0.8245], ["Ta", 0.189, 0.2343, 0.6136], ["O", 0.0379, 0.0617, 0.9044], ["O", 0.2238, 0.7835, 0.5847], ["O", 0.7182, 0.671, 0.7918], ["O", 0.8792, 0.4711, 0.6028], ["O", 0.442, 0.2659, 0.9632], ["O", 0.6006, 0.5212, 0.4563], ["O", 0.024, 0.7912, 0.4967], ["Ta", 0.9631, 0.95, 0.4871], ["O", 0.0194, 0.2629, 0.5995], ["Ta", 0.4015, 0.8969, 0.915], ["Ta", 0.7339, 0.2522, 0.7798], ["O", 0.137, 0.7152, 0.8281], ["O", 0.8575, 0.7237, 0.603], ["O", 0.2401, 0.2583, 0.4795], ["Ta", 0.4568, 0.2266, 0.9105], ["O", 0.3495, 0.5615, 0.6182], ["O", 0.9456, 0.5006, 0.6841], ["Al", 0.6294, 0.9665, 0.7476], ["O", 0.879, 0.2434, 0.9052], ["O", 0.7417, 0.8589, 0.7408], ["Ta", 0.3834, 0.8432, 0.4993], ["Ta", 0.0774, 0.5828, 0.8513], ["O", 0.9743, 0.8365, 0.7783], ["O", 0.7187, 0.578, 0.7196], ["O", 0.7047, 0.745, 0.4673], ["Ta", 0.3807, 0.4337, 0.656], ["Ta", 0.1583, 0.7332, 0.9306], ["O", 0.9088, 0.6287, 0.8471], ["O", 0.9746, 0.5318, 0.4715], ["O", 0.5683, 0.9917, 0.7004], ["O", 0.1154, 0.1399, 0.6612], ["O", 0.7755, 0.7724, 0.9143], ["Ta", 0.9611, 0.1083, 0.6754], ["Ta", 0.0907, 0.6344, 0.4908], ["O", 0.8999, 0.2644, 0.6694], ["Ta", 0.6182, 0.7046, 0.7467], ["O", 0.0464, 0.0093, 0.5318], ["O", 0.1794, 0.6718, 0.9803], ["Al", 0.8539, 0.8843, 0.6129], ["O", 0.1764, 0.6574, 0.7353], ["O", 0.2833, 0.2022, 0.9024], ["Ta", 0.6222, 0.6321, 0.4941], ["Ta", 0.0631, 0.8787, 0.8208], ["O", 0.4386, 0.4006, 0.5232], ["Ta", 0.1436, 0.941, 0.5703], ["O", 0.3389, 0.7358, 0.7853], ["O", 0.431, 0.0465, 0.7833], ["O", 0.7188, 0.8585, 0.645], ["O", 0.2603, 0.7516, 0.4727], ["O", 0.3654, 0.4094, 0.4425], ["O", 0.4915, 0.5677, 0.9207], ["Ta", 0.7676, 0.3578, 0.9179], ["O", 0.6861, 0.0992, 0.7671], ["O", 0.2766, 0.4614, 0.9525], ["Ta", 0.8363, 0.4808, 0.7352], ["O", 0.5651, 0.7484, 0.6956], ["O", 0.628, 0.2783, 0.9157], ["O", 0.7742, 0.4431, 0.7889], ["O", 0.0621, 0.617, 0.907], ["Ta", 0.2815, 0.7089, 0.6284], ["O", 0.9936, 0.8435, 0.8723], ["O", 0.8831, 0.0214, 0.6395], ["O", 0.4317, 0.9297, 0.4566], ["O", 0.8054, 0.309, 0.7333], ["O", 0.5389, 0.9879, 0.6128], ["O", 0.5721, 0.2981, 0.7878], ["Ta", 0.6287, 0.6629, 0.9234], ["Al", 0.8942, 0.8784, 0.7359], ["O", 0.5379, 0.8536, 0.7719], ["O", 0.7768, 0.4276, 0.8683], ["O", 0.51, 0.1569, 0.8565], ["O", 0.8958, 0.8782, 0.4334], ["O", 0.6272, 0.1104, 0.4447], ["O", 0.2746, 0.9245, 0.5292], ["O", 0.214, 0.4845, 0.8659], ["O", 0.1451, 0.6691, 0.6579], ["Ta", 0.7668, 0.5666, 0.8328], ["O", 0.7271, 0.5943, 0.5375], ["Ta", 0.3811, 0.8856, 0.8025], ["O", 0.5318, 0.423, 0.6589], ["Ta", 0.9374, 0.1447, 0.8617], ["O", 0.2352, 0.3106, 0.5657], ["Ta", 0.1513, 0.3356, 0.8091], ["O", 0.4474, 0.0486, 0.9207], ["Ta", 0.5668, 0.8827, 0.6598], ["O", 0.0712, 0.2682, 0.956], ["O", 0.4137, 0.8838, 0.8558], ["O", 0.0978, 0.2785, 0.7649], ["Ta", 0.341, 0.5051, 0.9052], ["O", 0.31, 0.2577, 0.8138], ["O", 0.9562, 0.5809, 0.7519], ["O", 0.0496, 0.0401, 0.4521], ["O", 0.2655, 0.4732, 0.7868], ["Al", 0.7145, 0.1333, 0.4898], ["O", 0.8162, 0.0162, 0.495], ["O", 0.7277, 0.5206, 0.9413], ["O", 0.6315, 0.1234, 0.5339], ["O", 0.8513, 0.9295, 0.9738], ["Ta", 0.8661, 0.602, 0.5695], ["O", 0.2331, 0.8844, 0.9156]]}, "structure_after_r2scan": {"lattice_angstrom": [[11.336, 0.0, 0.0], [0.0, 11.336, 0.0], [0.0, 0.0, 33.755]], "sites_fractional": [["Ga", 0.9848, 0.9856, 0.4049], ["Ga", 0.2672, 0.2711, 0.4254], ["Ga", 0.0026, 0.511, 0.4144], ["Ga", 0.2352, 0.7277, 0.4175], ["Ga", 0.5086, 0.0111, 0.4205], ["Ga", 0.721, 0.2292, 0.4224], ["Ga", 0.4771, 0.4688, 0.4202], ["Ga", 0.7664, 0.7759, 0.4169], ["As", 0.1218, 0.3666, 0.3799], ["As", 0.371, 0.1289, 0.3812], ["As", 0.1329, 0.8689, 0.3743], ["As", 0.3817, 0.6226, 0.3792], ["As", 0.6176, 0.3647, 0.3782], ["As", 0.8635, 0.1317, 0.3757], ["As", 0.6214, 0.8789, 0.3773], ["As", 0.8636, 0.6243, 0.3766], ["Ga", 0.9984, 0.2494, 0.3355], ["Ga", 0.2537, 0.0033, 0.3359], ["Ga", 0.9976, 0.7457, 0.335], ["Ga", 0.248, 0.4979, 0.3376], ["Ga", 0.4952, 0.2444, 0.3356], ["Ga", 0.7473, 0.9998, 0.3347], ["Ga", 0.5, 0.7496, 0.336], ["Ga", 0.7431, 0.4942, 0.336], ["As", 0.125, 0.125, 0.2939], ["As", 0.375, 0.375, 0.2939], ["As", 0.125, 0.625, 0.2939], ["As", 0.375, 0.875, 0.2939], ["As", 0.625, 0.125, 0.2939], ["As", 0.875, 0.375, 0.2939], ["As", 0.625, 0.625, 0.2939], ["As", 0.875, 0.875, 0.2939], ["Ga", 0.0, 0.0, 0.2519], ["Ga", 0.25, 0.25, 0.2519], ["Ga", 0.0, 0.5, 0.2519], ["Ga", 0.25, 0.75, 0.2519], ["Ga", 0.5, 0.0, 0.2519], ["Ga", 0.75, 0.25, 0.2519], ["Ga", 0.5, 0.5, 0.2519], ["Ga", 0.75, 0.75, 0.2519], ["As", 0.125, 0.375, 0.2099], ["As", 0.375, 0.125, 0.2099], ["As", 0.125, 0.875, 0.2099], ["As", 0.375, 0.625, 0.2099], ["As", 0.625, 0.375, 0.2099], ["As", 0.875, 0.125, 0.2099], ["As", 0.625, 0.875, 0.2099], ["As", 0.875, 0.625, 0.2099], ["Ga", 0.0, 0.25, 0.1679], ["Ga", 0.25, 0.0, 0.1679], ["Ga", 0.0, 0.75, 0.1679], ["Ga", 0.25, 0.5, 0.1679], ["Ga", 0.5, 0.25, 0.1679], ["Ga", 0.75, 0.0, 0.1679], ["Ga", 0.5, 0.75, 0.1679], ["Ga", 0.75, 0.5, 0.1679], ["As", 0.125, 0.125, 0.1259], ["As", 0.375, 0.375, 0.1259], ["As", 0.125, 0.625, 0.1259], ["As", 0.375, 0.875, 0.1259], ["As", 0.625, 0.125, 0.1259], ["As", 0.875, 0.375, 0.1259], ["As", 0.625, 0.625, 0.1259], ["As", 0.875, 0.875, 0.1259], ["Ga", 0.0034, 0.004, 0.0844], ["Ga", 0.2481, 0.2501, 0.0827], ["Ga", 0.9989, 0.506, 0.0824], ["Ga", 0.249, 0.7462, 0.0843], ["Ga", 0.5025, 0.9979, 0.087], ["Ga", 0.7522, 0.2522, 0.083], ["Ga", 0.5043, 0.4961, 0.0839], ["Ga", 0.7499, 0.7463, 0.0835], ["As", 0.1215, 0.3807, 0.0397], ["As", 0.3816, 0.1173, 0.045], ["As", 0.1257, 0.8764, 0.043], ["As", 0.3812, 0.6246, 0.044], ["As", 0.6256, 0.3735, 0.0392], ["As", 0.8866, 0.1338, 0.0418], ["As", 0.6292, 0.8804, 0.0455], ["As", 0.8742, 0.6332, 0.0361], ["Ga", 0.9788, 0.2791, 0.9959], ["Ga", 0.2848, 0.9691, 0.0046], ["Ga", 0.9614, 0.8095, 0.0012], ["Ga", 0.2453, 0.5165, 0.0025], ["Ga", 0.5356, 0.2041, 0.004], ["Ga", 0.749, 0.0131, 0.005], ["Ga", 0.501, 0.7604, 0.0054], ["Ga", 0.762, 0.4868, 0.9965], ["Ta", 0.609, 0.9731, 0.5639], ["O", 0.1321, 0.3793, 0.6406], ["O", 0.8198, 0.0002, 0.8834], ["O", 0.116, 0.6232, 0.43], ["O", 0.3949, 0.7898, 0.6497], ["O", 0.3199, 0.6725, 0.9166], ["O", 0.8284, 0.1881, 0.8226], ["O", 0.5411, 0.7905, 0.9179], ["Ta", 0.3166, 0.5409, 0.757], ["O", 0.0862, 0.2036, 0.8607], ["Ta", 0.0356, 0.6173, 0.7081], ["O", 0.847, 0.3533, 0.9735], ["O", 0.0636, 0.4168, 0.8242], ["O", 0.6429, 0.1071, 0.982], ["O", 0.7533, 0.9041, 0.5704], ["Ta", 0.1457, 0.1374, 0.9259], ["O", 0.4894, 0.5659, 0.753], ["O", 0.6756, 0.6338, 0.8662], ["O", 0.9972, 0.6022, 0.5422], ["O", 0.3223, 0.4659, 0.7052], ["O", 0.42, 0.3492, 0.8866], ["O", 0.9417, 0.7475, 0.7063], ["O", 0.465, 0.682, 0.5035], ["Ta", 0.9698, 0.3626, 0.6342], ["O", 0.6123, 0.6688, 0.9798], ["Ta", 0.4754, 0.1493, 0.8058], ["O", 0.0084, 0.8772, 0.6045], ["O", 0.915, 0.9991, 0.7156], ["O", 0.214, 0.8969, 0.8004], ["O", 0.2009, 0.0558, 0.5939], ["Ta", 0.8945, 0.8828, 0.9149], ["O", 0.3199, 0.2543, 0.6379], ["Ta", 0.2814, 0.362, 0.5116], ["O", 0.203, 0.0544, 0.9677], ["O", 0.5125, 0.8824, 0.5321], ["O", 0.3855, 0.8567, 0.9771], ["O", 0.2011, 0.5135, 0.5081], ["O", 0.7713, 0.2506, 0.4721], ["O", 0.021, 0.8057, 0.9496], ["O", 0.0037, 0.0141, 0.8265], ["Ta", 0.1788, 0.2182, 0.6093], ["O", 0.0178, 0.0368, 0.9103], ["O", 0.2132, 0.7658, 0.5881], ["O", 0.7161, 0.6379, 0.7881], ["O", 0.8732, 0.4604, 0.6021], ["O", 0.4371, 0.2378, 0.9621], ["O", 0.5899, 0.5063, 0.4584], ["O", 0.0091, 0.7749, 0.4926], ["Ta", 0.9502, 0.9356, 0.4865], ["O", 0.0078, 0.2476, 0.5969], ["Ta", 0.3938, 0.8682, 0.9154], ["Ta", 0.7265, 0.236, 0.7826], ["O", 0.1216, 0.6925, 0.8232], ["O", 0.8489, 0.7131, 0.6023], ["O", 0.2358, 0.2364, 0.4771], ["Ta", 0.4543, 0.199, 0.9099], ["O", 0.3374, 0.5458, 0.6197], ["O", 0.9489, 0.4816, 0.6841], ["Al", 0.594, 0.9414, 0.7539], ["O", 0.8772, 0.2386, 0.9017], ["O", 0.7207, 0.8455, 0.7443], ["Ta", 0.3742, 0.8326, 0.4985], ["Ta", 0.0891, 0.5591, 0.8513], ["O", 0.9531, 0.8288, 0.7791], ["O", 0.7179, 0.5399, 0.718], ["O", 0.6963, 0.7327, 0.4647], ["Ta", 0.3665, 0.4101, 0.6542], ["Ta", 0.1618, 0.7149, 0.9338], ["O", 0.9159, 0.5874, 0.8466], ["O", 0.9704, 0.517, 0.4688], ["O", 0.5486, 0.9645, 0.7037], ["O", 0.0967, 0.1271, 0.6587], ["O", 0.786, 0.7621, 0.9192], ["Ta", 0.9423, 0.0969, 0.6718], ["Ta", 0.0831, 0.6204, 0.489], ["O", 0.887, 0.2581, 0.6678], ["Ta", 0.6129, 0.6719, 0.7441], ["O", 0.0314, 0.9804, 0.5341], ["O", 0.1696, 0.6538, 0.9842], ["Al", 0.8452, 0.8735, 0.6129], ["O", 0.1718, 0.6171, 0.7406], ["O", 0.2854, 0.1748, 0.8994], ["Ta", 0.6148, 0.6236, 0.4935], ["Ta", 0.0549, 0.8573, 0.8191], ["O", 0.4301, 0.3799, 0.5229], ["Ta", 0.1336, 0.9203, 0.5722], ["O", 0.3352, 0.6814, 0.7919], ["O", 0.4473, 0.9931, 0.7831], ["O", 0.7226, 0.854, 0.6491], ["O", 0.2497, 0.7396, 0.4729], ["O", 0.3514, 0.4008, 0.4437], ["O", 0.5155, 0.5507, 0.9129], ["Ta", 0.7601, 0.3445, 0.9176], ["O", 0.6471, 0.0844, 0.7739], ["O", 0.2966, 0.4554, 0.9546], ["Ta", 0.8356, 0.4441, 0.733], ["O", 0.5751, 0.7178, 0.6918], ["O", 0.626, 0.2585, 0.9181], ["O", 0.7754, 0.4132, 0.7882], ["O", 0.0755, 0.5996, 0.9066], ["Ta", 0.275, 0.6938, 0.6318], ["O", 0.9889, 0.8246, 0.8714], ["O", 0.8661, 0.0247, 0.632], ["O", 0.4183, 0.9209, 0.4555], ["O", 0.7965, 0.2718, 0.734], ["O", 0.5378, 0.9654, 0.6141], ["O", 0.5679, 0.2871, 0.7921], ["Ta", 0.6431, 0.6597, 0.9239], ["Al", 0.8725, 0.8614, 0.7355], ["O", 0.5203, 0.8007, 0.7701], ["O", 0.7453, 0.4091, 0.8667], ["O", 0.5209, 0.1313, 0.8562], ["O", 0.8873, 0.8738, 0.4317], ["O", 0.6179, 0.1047, 0.4457], ["O", 0.2643, 0.9045, 0.5308], ["O", 0.2474, 0.5072, 0.8648], ["O", 0.1441, 0.6601, 0.6645], ["Ta", 0.7667, 0.5461, 0.8324], ["O", 0.7186, 0.5866, 0.5369], ["Ta", 0.371, 0.8386, 0.8029], ["O", 0.5176, 0.4007, 0.657], ["Ta", 0.9298, 0.1204, 0.8634], ["O", 0.2228, 0.2919, 0.5616], ["Ta", 0.1651, 0.2825, 0.8142], ["O", 0.4427, 0.0212, 0.918], ["Ta", 0.5653, 0.8638, 0.6617], ["O", 0.0762, 0.2608, 0.9524], ["O", 0.4005, 0.8475, 0.8557], ["O", 0.0919, 0.2254, 0.7739], ["Ta", 0.3621, 0.4962, 0.9068], ["O", 0.3224, 0.2009, 0.8105], ["O", 0.952, 0.5425, 0.7542], ["O", 0.0405, 0.0305, 0.4547], ["O", 0.2713, 0.418, 0.7873], ["Al", 0.7057, 0.1243, 0.4912], ["O", 0.8034, 0.0031, 0.4948], ["O", 0.7342, 0.5096, 0.9414], ["O", 0.6279, 0.1138, 0.5365], ["O", 0.8571, 0.9225, 0.9748], ["Ta", 0.8573, 0.5918, 0.5687], ["O", 0.2234, 0.869, 0.915]]}, "definitions": "The barrier for holes is the channel's valence edge less the insulator's, and that for electrons is the insulator's conduction edge less the channel's. By our own rule, the glass's valence edge passes over one filled level for every 20 anions, which in oxides usually puts it 0.2 to 0.7 eV under the highest, and with nitrogen can put it further. Its conduction edge passes over up to as many empty levels that are spread over fewer than ten atoms.", "run_times": ["r²SCAN and HSE06 on the channel's crystal in our DFT code (8 atoms): 46 s on 16 vCPUs (Intel Xeon).", "melt, quench and vibrations of the glass with PET-MAD, 6 runs (102 atoms): 797 to 1,451 s each on 4 vCPUs (AMD EPYC, Intel Xeon).", "r²SCAN relaxation of the glass in our DFT code, 6 runs (102 atoms): 92 to 294 s each on 16 vCPUs (AMD EPYC).", "levels of the glass in our DFT code, once with HSE06 and twice with dielectric-dependent PBE0, 6 runs (102 atoms): 207 to 438 s each on 16 vCPUs (AMD EPYC, Intel Xeon).", "melt and quench of the insulator on the channel with PET-MAD, 10 runs (229 atoms): 661 to 1,435 s each on 16 vCPUs (AMD EPYC, Intel Xeon).", "r²SCAN relaxation of the stack in our DFT code, 10 runs (229 atoms): 190 to 694 s each on 16 vCPUs (AMD EPYC, Intel Xeon)."]}